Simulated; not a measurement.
{"formula": "In2SbP", "space_group": "I-42d", "property": "lattice thermal conductivity", "of": {"temperature_K": 600}, "method": {"name": "the phonons' Boltzmann equation with three-phonon, four-phonon and isotope scattering, and wave-like tunnelling between branches, on forces from r²SCAN+rVV10", "program": "The DFT code, phono3py 4.13 and FourPhonon 1.3, with our own scripts for the force constants", "known_error": "In our test of r²SCAN near 300 K on 44 crystals that are bonded in three dimensions, it lay typically 13% above single crystals' measured values and 50% above polycrystals', and one in ten was off by a factor of 2."}, "notes": ["Sb and P are ordered here on sites with like surroundings, over which a real sample may mix them at random. The conductivity is the ordered model's. Scattering by disorder is left out, so the disordered alloy's may be several times lower, above all where it mixes unlike masses.", "The conductivity is a mean over directions, for the perfect lattice as it is at 0 K, whether or not that survives to this temperature.", "The force constants were fitted to the forces in 140 randomly displaced supercells, with Born charges found by perturbation theory with r²SCAN.", "The strongest bonds set the cubic forces' share, which says little of a loosely held atom.", "The carriers' medians are weighted by the heat that each mode carries, and that of the free path needn't be the product of the other two. These medians follow whichever modes still carry the heat, so more scattering can raise them.", "Branches are counted from the lowest at each wavevector.", "The phonons' mesh has 1,210 wavevectors, and a listed mode's share of the heat is that of all its equivalent wavevectors together. The modes nearest Γ also stand for the longer waves that the mesh misses, so their shares, and those of the lowest frequencies, depend on the mesh. The four-phonon rates are sampled at random, so the lifetime and share of a mode that is scattered mostly that way can be far off.", "Tunnelling between branches is in the conductivity, and is left out of the shares of the heat and of the medians.", "The grains' walls are taken to scatter every phonon. The values by axis within one grain have the bulk crystal's tunnelling.", "Wavevectors q are in the reciprocal axes of the conventional cell.", "The values leave out spin–orbit coupling.", "The remaining notes are on the crystal's structure and ground state.", "With spin–orbit coupling a gap in r²SCAN+rVV10 is usually too narrow, so it needn't be nearer the real one than the gap without."], "caution": "The crystal's structure or ground state is in some doubt; see the notes after the results.", "structure": {"cell": {"a": 6.208, "c": 12.323}, "sites": [["In", "8d", 0.2835, 0.25, 0.125], ["Sb", "4a", 0, 0, 0], ["P", "4b", 0, 0, 0.5]], "relaxed_in": "r²SCAN+rVV10", "starting_structure": "a calculated one from the Alexandria database"}, "values": {"conductivity_W_per_m_K": 5.8, "conductivity_by_axis_W_per_m_K": {"a": 5.8, "b": 5.8, "c": 5.6}, "isotopically_pure_conductivity_W_per_m_K": 5.8, "conductivity_in_100_nm_grains_W_per_m_K": 2.6, "conductivity_by_axis_within_one_100_nm_grain_W_per_m_K": {"a": 2.7, "b": 2.7, "c": 2.4}, "frequency_below_which_heat_is_carried_in_100_nm_grains_cm-1": {"50%": 45, "90%": 115}, "percent_of_heat_by_the_lowest_three_branches_in_100_nm_grains": 54, "lattice_thermal_diffusivity_mm2_per_s": 4.2, "isochoric_heat_capacity_MJ_per_m3_K": 1.37, "heat_carriers": {"median_free_path_nm": 190, "median_speed_km_per_s": 2.2, "median_lifetime_ps": 92, "percent_of_heat_capacity_that_carries_half_the_heat": 0.5}, "frequency_below_which_heat_is_carried_cm-1": {"50%": 29, "90%": 83}, "percent_of_heat_by_frequency_cm-1": {"0 to 20": 28, "20 to 40": 42, "40 to 60": 12, "60 to 80": 7, "80 to 100": 5, "100 to 120": 2, "over 120": 4}, "percent_of_heat_by_branch": {"1": 28, "2": 26, "3": 23, "4": 2, "5": 2, "6": 3, "7 to 24": 16}, "modes_that_carry_the_most_heat": [{"branch": 3, "at": "q = (1/11, 0, 0)", "equivalent_wavevectors": 4, "frequency_cm-1": 19, "speed_km_per_s": 3.9, "lifetime_ps": 210, "percent_of_heat": 5.8}, {"branch": 3, "at": "q = (1/11, 0, 1/5)", "equivalent_wavevectors": 8, "frequency_cm-1": 31, "speed_km_per_s": 4.0, "lifetime_ps": 92, "percent_of_heat": 4.8}, {"branch": 1, "at": "q = (1/11, 0, 0)", "equivalent_wavevectors": 4, "frequency_cm-1": 12, "speed_km_per_s": 2.4, "lifetime_ps": 370, "percent_of_heat": 3.9}, {"branch": 2, "at": "q = (1/11, 0, 0)", "equivalent_wavevectors": 4, "frequency_cm-1": 12, "speed_km_per_s": 2.4, "lifetime_ps": 350, "percent_of_heat": 3.7}, {"branch": 3, "at": "q = (1/11, 1/11, 0)", "equivalent_wavevectors": 4, "frequency_cm-1": 29, "speed_km_per_s": 4.1, "lifetime_ps": 130, "percent_of_heat": 3.4}, {"branch": 3, "at": "q = (0, 0, 1/5)", "equivalent_wavevectors": 2, "frequency_cm-1": 21, "speed_km_per_s": 3.8, "lifetime_ps": 210, "percent_of_heat": 3.1}, {"branch": 1, "at": "q = (1/11, 0, 1/5)", "equivalent_wavevectors": 8, "frequency_cm-1": 13, "speed_km_per_s": 1.7, "lifetime_ps": 240, "percent_of_heat": 2.5}, {"branch": 2, "at": "q = (1/11, 0, 1/5)", "equivalent_wavevectors": 8, "frequency_cm-1": 19, "speed_km_per_s": 2.5, "lifetime_ps": 110, "percent_of_heat": 2.4}], "heat_capacity_weighted_anharmonic_linewidth_percent_of_frequency": 1.8, "cubic_forces_at_classical_thermal_displacements_percent_of_harmonic": 26, "four_phonon_percent_of_heat_carrying_phonons_scattering": 25, "tunnelling_percent_of_conductivity": 2}, "ground_state": {"method": "r²SCAN+rVV10", "program": "dft", "energy_above_hull_meV_per_atom": 22, "magnetic_order": "none"}, "notes_on_the_results": {"notes": ["The conductivity would be 41% higher without four-phonon scattering, and unchanged in the relaxation-time approximation.", "Our own correction for the longest sound waves, which phono3py's mesh samples poorly, gives 15% of the conductivity.", "Tunnelling isn't calculated again for the mean values without four-phonon scattering, with one isotope of each element and in grains, but is held at 0.12 W/(m K).", "By the fitted force constants, the lowest optical mode at Γ is 48 cm⁻¹, moving the atoms mostly perpendicular to c, with 64% of its kinetic energy on In and 34% on Sb; and the lowest mode of the waves that double the cell, at q = (1/2, 1/2, 0), is 40 cm⁻¹, with 61% of its kinetic energy on In and 34% on Sb. Under 40 cm⁻¹ the fit can be off by tens of cm⁻¹, and can hide a weak instability.", "A separate calculation of its harmonic spectrum, by frozen waves, found no imaginary mode at its own wavevectors.", "The remaining notes are on the crystal's structure and ground state.", "In r²SCAN+rVV10, a gap as narrow as this crystal's is often half the real one, or less."]}, "run_times": {"this_property": ["Drawing of randomly displaced supercells: 1 s on 4 vCPUs (Intel Xeon).", "r²SCAN+rVV10 single point, 144 runs: from 11 s (32 atoms, 16 k-points) to 53 s (40 atoms, 60 k-points) on 16 vCPUs, summing to 55 min.", "r²SCAN DFPT permittivity and Born charges with their ground state (8 atoms, 144 k-points, further k-points of its own for the field's response): 2.1 min on 4 vCPUs (AMD EPYC 9R45).", "phono3py and FourPhonon, phonon Boltzmann transport with three-phonon scattering and randomly sampled four-phonon processes, after a fit of force constants to given forces (8 atoms, 1,210 three-phonon q-points): 3.2 min on 16 vCPUs (AMD EPYC).", "Together these used 16 vCPU-hours."]}}